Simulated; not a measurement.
{"material": "amorphous SiO₂/largely crystalline HfO₂ with an oxide layer of 75% Sn and 25% Ce", "family": "dipole layers between amorphous silica and largely crystalline hafnia", "design": {"dopant": "Sn", "codopant": "Ce", "share": 25}, "added_cations_1e14_per_cm2": {"Ce": 1.81, "Sn": 5.44}, "method": "Learned potentials made this structure. NEP89 quenched the two films, and PET-MAD relaxed them, and then, with every mass set to 25 u, melted the middle of the stack at 5000 K, held it at 3200 K for 4.5 ps, cooled it to 1400 K in 9 ps and then to 100 K, and relaxed it. r²SCAN at 500 eV (PAW, Γ point, dipole correction) then relaxed it for up to 12 steps, towards 0.12 eV/Å. Atoms tagged 0 stayed where the potentials put them, and those tagged 2 moved as one body. The undoped stacks' and crystalline oxides' values were calculated beforehand in the DFT code, with the same PAW files. A threshold shift is the vacuum step of a blank, which is the same stack with a layer of HfO₂, less this stack's.", "check_against_measurements": "This method missed its check: for six elements, differences between mean shifts were 0.32 V off, where 0.25 was allowed and predicting no change gives 0.44. That supports a large change's direction, and not its size. The other quantities are unchecked. No measured shift was compared for Ce. No measured shift was compared for Sn.", "limits": "There is no silicon channel, gate metal or fixed charge, and the layer was put at the interface by hand. The potentials have no explicit long-range electrostatics. PET-MAD's energies favour large dipoles more than r²SCAN's do, so it probably exaggerates differences between layers. The slab's free faces can set its gap. The melt's height is fixed by an assumed volume for each oxide, which the added thickness mostly repeats.", "note": "This is one small glass. Its step scatters from glass to glass by 0.6 to 1.2 V, depending on the layer, so only the mean of many is a prediction. A state's shares are as the DFT code divides it among the atoms, and another division would give other shares.", "zero_of_the_shifts": "The blank only adds HfO₂ to HfO₂, which should shift nothing, yet its vacuum step lies 0.26 ± 0.05 V from that of the stack with no layer, for an unknown cause. So the zero of these shifts is unsure by about that much, and those from the blank were mostly more negative than the measured ones. This layer's mean shift is negative from the blank and positive from the stack with no layer, so the calculation doesn't show which way it moves a threshold.", "threshold_shift_of_all_cells_V": {"mean": -0.17, "standard_error": 0.061, "cells": 120, "mean_from_the_stack_with_no_layer": 0.108}, "r2SCAN": {"vacuum_step_hafnia_less_silica_eV": -0.6, "slab_gap_eV": 1.601, "highest_filled_state_shares": {"O": 0.94, "Si": 0.0, "Hf": 0.03, "Sn": 0.01, "Ce": 0.01}, "lowest_empty_state_shares": {"O": 0.03, "Si": 0.0, "Hf": 0.0, "Sn": 0.0, "Ce": 0.97}, "threshold_shift_V": -0.407, "largest_force_left_eV_per_angstrom": 0.101, "dopants": {"Ce": {"effective_coordination_number": 5.15, "oxygen_bond_angstrom": 2.22, "share_of_its_oxygens_on_Si": 0.5, "share_of_its_oxygens_on_Hf": 0.58}, "Sn": {"effective_coordination_number": 4.77, "oxygen_bond_angstrom": 2.014, "share_of_its_oxygens_on_Si": 0.36, "share_of_its_oxygens_on_Hf": 0.55}}, "Si_O_Si_bridges": 40, "oxygens_on_one_Si": 16, "O_O_bonds": 0}, "structure_from_the_learned_potentials": {"cell_angstrom": [10.5, 10.5, 29.0], "elements": "O Si O Si O O O O O O Si O Si O O O O Si O Si O O O Si O O Si O O O O Si Si Si O O Si O Si O O O O O O O Si Si Si O Si O Si Si O Si O O O O Si O Si Si O O O O O O Si O O Hf O O Hf Hf Hf Hf O Hf O O Hf O Hf Hf Hf Hf O Hf O O O Hf O O Hf Hf O O O O O O O O O O O Hf Hf O O O O O Hf O Hf Hf O Hf Hf O O O Hf O O O O O O O Hf O O O O O O O O O Sn Sn O Ce Ce Sn Sn O Sn O O O Sn O O O O O O O O O", "tags": "011100111010010010100100011001100000111000110001110100000111101111111011211212222112122221111221122112222122121211212221211211122221121111121211111111111111111111111111", "positions_angstrom": [[3.092, 1.121, 7.396], [0.616, 9.354, 10.072], [5.422, 6.198, 9.402], [6.201, 7.339, 10.246], [2.183, 6.984, 5.604], [3.866, 6.94, 7.645], [1.882, 2.039, 9.552], [9.978, 8.525, 9.207], [5.286, 7.817, 14.095], [9.058, 6.115, 8.314], [4.645, 8.571, 12.837], [5.565, 9.463, 7.237], [1.804, 0.98, 8.361], [10.2, 6.164, 10.456], [3.583, 2.873, 5.582], [0.832, 9.074, 6.243], [9.436, 2.007, 10.091], [8.568, 6.41, 6.803], [1.735, 10.041, 9.135], [7.041, 9.083, 7.799], [3.903, 4.361, 7.878], [6.868, 5.836, 13.961], [1.005, 6.893, 7.916], [4.42, 4.039, 6.364], [9.868, 6.897, 5.914], [8.05, 0.708, 11.949], [5.728, 6.497, 14.912], [9.535, 0.22, 5.235], [8.294, 2.97, 7.864], [2.3, 0.769, 12.02], [5.205, 7.957, 11.384], [8.001, 0.454, 5.768], [0.483, 0.132, 5.97], [3.167, 1.306, 5.79], [6.786, 10.088, 5.03], [8.024, 4.979, 6.18], [3.083, 4.785, 11.516], [9.217, 5.672, 15.168], [8.314, 5.105, 13.956], [7.524, 7.674, 7.045], [7.779, 2.079, 5.589], [0.487, 0.898, 7.416], [6.726, 8.747, 9.397], [8.207, 4.282, 10.24], [7.997, 10.326, 7.297], [5.934, 3.531, 6.571], [3.774, 6.914, 6.0], [8.178, 2.834, 9.491], [2.846, 1.727, 10.848], [1.449, 8.168, 10.787], [7.532, 3.424, 6.513], [4.439, 4.916, 12.402], [3.947, 5.738, 8.752], [5.308, 9.598, 5.64], [4.627, 8.132, 5.289], [0.841, 7.464, 6.392], [4.285, 0.281, 5.223], [5.115, 10.106, 12.75], [8.077, 3.503, 13.984], [10.355, 10.301, 11.109], [9.547, 1.177, 11.5], [4.343, 5.45, 5.536], [10.276, 6.932, 9.011], [7.133, 2.843, 15.138], [6.815, 2.038, 9.826], [1.852, 5.393, 12.376], [2.889, 3.203, 11.489], [3.027, 5.523, 10.057], [10.345, 2.053, 12.601], [1.712, 0.873, 5.158], [8.724, 5.6, 10.987], [6.264, 6.917, 16.363], [3.829, 3.192, 21.964], [6.682, 8.535, 17.613], [0.349, 8.687, 16.65], [9.03, 8.438, 23.918], [1.598, 8.241, 18.296], [10.326, 3.187, 23.546], [2.415, 8.44, 22.446], [5.078, 3.188, 23.548], [6.55, 10.188, 22.156], [6.583, 1.345, 18.806], [2.915, 8.731, 16.564], [9.079, 6.687, 21.96], [9.257, 10.107, 19.887], [9.029, 1.44, 23.918], [10.326, 6.687, 23.546], [10.328, 10.187, 23.547], [7.663, 1.438, 22.443], [9.462, 7.142, 16.425], [8.339, 8.754, 16.064], [4.06, 3.15, 19.768], [2.63, 3.337, 18.301], [9.078, 10.186, 21.961], [3.78, 8.441, 23.922], [9.233, 6.721, 19.832], [3.61, 1.006, 17.849], [3.78, 4.944, 23.922], [2.414, 4.941, 22.447], [4.096, 6.588, 19.86], [7.874, 1.51, 15.696], [0.97, 4.938, 23.968], [3.78, 1.441, 23.921], [9.03, 4.939, 23.919], [1.301, 6.69, 22.157], [5.616, 7.235, 18.82], [9.08, 3.188, 21.96], [6.223, 8.437, 23.966], [0.228, 0.96, 17.03], [6.552, 3.187, 22.158], [7.917, 2.966, 18.465], [5.078, 10.187, 23.547], [9.22, 0.137, 16.171], [1.908, 10.123, 18.839], [6.222, 1.437, 23.969], [10.46, 5.06, 20.187], [1.301, 3.188, 22.159], [1.301, 10.19, 22.158], [7.664, 4.938, 22.443], [7.88, 1.298, 20.361], [2.413, 1.439, 22.447], [1.389, 4.916, 18.778], [10.488, 8.447, 19.621], [7.663, 8.438, 22.443], [3.804, 10.371, 19.782], [7.955, 5.024, 20.178], [5.178, 4.853, 19.874], [3.829, 10.189, 21.963], [5.077, 6.687, 23.546], [6.55, 6.687, 22.156], [3.83, 6.691, 21.962], [10.372, 1.332, 19.858], [2.806, 0.245, 14.806], [0.972, 8.438, 23.97], [5.165, 1.465, 20.237], [2.622, 1.573, 20.298], [9.314, 3.205, 19.828], [5.57, 9.911, 18.816], [2.689, 4.909, 20.366], [0.972, 1.437, 23.97], [0.581, 7.642, 14.17], [6.222, 4.937, 23.968], [8.016, 8.434, 20.336], [3.052, 8.408, 20.193], [0.167, 3.361, 18.327], [2.734, 6.523, 18.364], [1.441, 1.488, 13.648], [1.586, 9.122, 15.049], [0.22, 6.455, 17.954], [6.148, 0.408, 11.021], [6.626, 4.847, 18.135], [4.216, 3.845, 14.1], [1.421, 1.616, 18.468], [2.465, 3.015, 14.4], [4.071, 10.398, 16.325], [5.436, 2.952, 18.207], [4.28, 1.175, 10.379], [5.628, 2.517, 14.517], [1.467, 7.262, 12.472], [6.959, 4.045, 16.216], [8.216, 6.913, 18.038], [9.054, 5.433, 12.551], [3.023, 8.367, 13.122], [5.876, 9.802, 16.223], [4.505, 5.442, 15.184], [7.576, 6.747, 10.835], [8.168, 10.32, 18.125], [0.199, 0.057, 14.511]]}, "structure_after_r2SCAN": {"cell_angstrom": [10.5, 10.5, 29.0], "elements": "O Si O Si O O O O O O Si O Si O O O O Si O Si O O O Si O O Si O O O O Si Si Si O O Si O Si O O O O O O O Si Si Si O Si O Si Si O Si O O O O Si O Si Si O O O O O O Si O O Hf O O Hf Hf Hf Hf O Hf O O Hf O Hf Hf Hf Hf O Hf O O O Hf O O Hf Hf O O O O O O O O O O O Hf Hf O O O O O Hf O Hf Hf O Hf Hf O O O Hf O O O O O O O Hf O O O O O O O O O Sn Sn O Ce Ce Sn Sn O Sn O O O Sn O O O O O O O O O", "tags": "011100111010010010100100011001100000111000110001110100000111101111111011211212222112122221111221122112222122121211212221211211122221121111121211111111111111111111111111", "positions_angstrom": [[3.092, 1.121, 7.396], [0.615, 9.386, 10.103], [5.445, 6.2, 9.374], [6.221, 7.338, 10.228], [2.183, 6.984, 5.604], [3.866, 6.94, 7.645], [1.896, 2.069, 9.512], [10.001, 8.535, 9.223], [5.357, 7.83, 14.032], [9.058, 6.115, 8.314], [4.715, 8.596, 12.798], [5.565, 9.463, 7.237], [1.804, 0.98, 8.361], [10.255, 6.167, 10.422], [3.583, 2.873, 5.582], [0.832, 9.074, 6.243], [9.487, 2.045, 10.06], [8.568, 6.41, 6.803], [1.743, 10.048, 9.152], [7.041, 9.083, 7.799], [3.903, 4.361, 7.878], [6.977, 5.879, 13.852], [1.005, 6.893, 7.916], [4.42, 4.039, 6.364], [9.868, 6.897, 5.914], [8.11, 0.859, 11.988], [5.904, 6.561, 14.866], [9.535, 0.22, 5.235], [8.294, 2.97, 7.864], [2.345, 0.803, 11.951], [5.203, 7.936, 11.354], [8.001, 0.454, 5.768], [0.483, 0.132, 5.97], [3.167, 1.306, 5.79], [6.786, 10.088, 5.03], [8.024, 4.979, 6.18], [3.144, 4.806, 11.545], [9.348, 5.8, 15.112], [8.437, 5.179, 13.934], [7.524, 7.674, 7.045], [7.779, 2.079, 5.589], [0.487, 0.898, 7.416], [6.739, 8.745, 9.387], [8.26, 4.316, 10.26], [7.997, 10.326, 7.297], [5.934, 3.531, 6.571], [3.774, 6.914, 6.0], [8.228, 2.882, 9.493], [2.871, 1.806, 10.808], [1.432, 8.223, 10.877], [7.532, 3.424, 6.513], [4.56, 4.796, 12.342], [3.947, 5.738, 8.752], [5.308, 9.598, 5.64], [4.627, 8.132, 5.289], [0.841, 7.464, 6.392], [4.285, 0.281, 5.223], [5.184, 10.123, 12.711], [8.238, 3.563, 13.869], [10.342, 10.352, 11.105], [9.612, 1.268, 11.503], [4.343, 5.45, 5.536], [10.279, 6.943, 8.998], [7.335, 2.92, 15.072], [6.853, 2.119, 9.825], [2.023, 5.5, 12.491], [2.741, 3.266, 11.484], [3.062, 5.549, 10.084], [10.465, 2.167, 12.543], [1.712, 0.873, 5.158], [8.78, 5.644, 10.983], [6.561, 7.03, 16.249], [4.336, 3.485, 21.77], [7.078, 8.759, 17.373], [0.673, 9.076, 16.584], [9.536, 8.731, 23.724], [2.038, 8.519, 18.135], [10.833, 3.48, 23.352], [2.922, 8.733, 22.251], [5.585, 3.481, 23.354], [7.056, 10.481, 21.962], [7.067, 1.63, 18.619], [3.289, 8.955, 16.38], [9.585, 6.98, 21.766], [9.757, 10.375, 19.716], [9.536, 1.733, 23.724], [10.833, 6.98, 23.352], [10.834, 10.48, 23.353], [8.17, 1.731, 22.248], [9.904, 7.363, 16.183], [8.715, 8.937, 15.87], [4.531, 3.433, 19.582], [3.114, 3.627, 18.096], [9.585, 10.479, 21.767], [4.287, 8.734, 23.728], [9.665, 7.003, 19.639], [4.011, 1.284, 17.568], [4.286, 5.237, 23.728], [2.92, 5.234, 22.252], [4.557, 6.885, 19.681], [8.098, 1.636, 15.699], [1.477, 5.231, 23.774], [4.286, 1.734, 23.727], [9.536, 5.232, 23.725], [1.808, 6.983, 21.963], [6.071, 7.582, 18.688], [9.587, 3.481, 21.766], [6.73, 8.73, 23.772], [0.66, 1.324, 16.704], [7.058, 3.48, 21.963], [8.406, 3.264, 18.258], [5.584, 10.48, 23.353], [9.611, 0.334, 16.065], [2.337, 10.416, 18.631], [6.729, 1.73, 23.775], [10.931, 5.36, 19.956], [1.807, 3.481, 21.965], [1.808, 10.483, 21.964], [8.171, 5.231, 22.249], [8.384, 1.588, 20.161], [2.92, 1.732, 22.253], [1.868, 5.207, 18.568], [10.956, 8.69, 19.465], [8.17, 8.731, 22.249], [4.262, 10.668, 19.561], [8.422, 5.306, 19.986], [5.638, 5.156, 19.642], [4.336, 10.482, 21.769], [5.584, 6.98, 23.352], [7.057, 6.98, 21.962], [4.336, 6.984, 21.768], [10.856, 1.596, 19.596], [3.083, 0.464, 14.654], [1.478, 8.731, 23.776], [5.637, 1.717, 20.038], [3.105, 1.852, 20.081], [9.799, 3.478, 19.623], [6.01, 10.25, 18.496], [3.163, 5.19, 20.167], [1.478, 1.73, 23.776], [0.778, 7.74, 14.328], [6.729, 5.23, 23.774], [8.497, 8.72, 20.15], [3.515, 8.717, 19.99], [0.652, 3.636, 18.132], [3.205, 6.818, 18.19], [1.604, 1.663, 13.568], [1.908, 9.336, 14.944], [0.708, 6.727, 17.669], [6.213, 0.53, 11.039], [7.095, 5.133, 17.961], [4.412, 3.902, 14.139], [1.887, 1.898, 18.183], [2.607, 3.177, 14.37], [4.467, 10.638, 16.073], [5.902, 3.2, 18.063], [4.345, 1.35, 10.389], [5.796, 2.522, 14.531], [1.487, 7.32, 12.552], [7.167, 4.207, 16.032], [8.657, 7.156, 17.832], [9.183, 5.549, 12.533], [3.077, 8.454, 13.126], [6.185, 9.841, 15.903], [4.668, 5.523, 15.179], [7.61, 6.774, 10.816], [8.656, 10.548, 17.956], [0.453, 0.127, 14.317]]}, "run_times": ["melt and quench of 2 cells with the learned potential PET-MAD, 64 runs (168 atoms): 2,030 to 7,468 s each on 4 vCPUs (AMD EPYC, Intel Xeon).", "r²SCAN relaxation, 128 runs (168 atoms): 374 to 7,427 s each on 16 vCPUs (AMD EPYC, Intel Xeon).", "HSE06 single point, 3 runs (168 atoms): 549 to 1,929 s each on 16 vCPUs (AMD EPYC, Intel Xeon)."]}